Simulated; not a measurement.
{"step": "TaHCp2* → TaCp2* + H*", "abbreviations": {"Cp": "cyclopentadienyl, C5H5"}, "face": "ε-TaN(10-11)", "about": "Part of a network of reactions for the thermal atomic layer deposition of TaN on itself. The slab was cut from the crystal at rev-vdW-DF2's lattice (a = 5.210, c = 2.913 Å), and is 9.2 Å thick, with its lowest 58% of atoms held and N outermost. In rev-vdW-DF2 it had the lowest surface energy of 12 endings with the film's own formula, of 4 low-index faces that aren't polar, each in its smallest cell. In rev-vdW-DF2's tests of this slab with Cl, CO and an adatom, a finer k-mesh than the energies' moved an energy of adsorption by up to 0.02 eV (0.7%), a wider cell (where the site was the same) by 0.006 eV (0.3%), and more held layers by 0.03 eV (1.1%), where the percentages are of those energies' mean size. Vibrations are taken on a rigid slab, so by the reduced mass the stretch of a bond to one of its N, other than H's, can be a quarter or more too low. The film is taken to be this form of the crystal, though it may grow in another, or be amorphous.", "method": "Plane-wave PAW DFT in our DFT code. rev-vdW-DF2 made the structures and vibrations, from starts that learned potentials proposed, and r²SCAN+rVV10, optB88-vdW and RPBE are single points on those structures. optB88-vdW is close kin to rev-vdW-DF2, so their agreement shows little, and RPBE has no dispersion, so it binds large fragments too weakly. A star marks what is adsorbed. Each fragment is alone in its cell on a clean face, where a film that grows is crowded and rough. Energies are electronic, with no zero-point energy unless they say so. The slab is Ta84N84, with its lowest 98 atoms held, in a cell of 1.96 nm² by 27.5 Å, with a dipole correction. Its k-mesh is 2×2 shifted for structures and 2×2 shifted for energies, which are extrapolated from a Gaussian smearing of 0.2 eV. Each energy had a search for lower electronic states. rev-vdW-DF2's also tested for a magnet, and the other methods have spin only where it found one. Wavenumbers are with the slab held still, so by the reduced mass the stretch of a bond to one of its atoms is too low, by up to about half where that atom is much the lighter. Reactants and products are each at their lowest found, and apart, from runs that aren't among those timed here. Atoms count as bonded within 1.22 times the sum of their covalent radii plus 0.1 Å, and hollows of different stacking aren't told apart.", "search": "The learned potential PET-MAD began 18 scans and 40 guesses with the bonds half made, and refined the lowest, which it also tried at 24 other places. Another learned potential climbed from 32 copies of the lowest tops. A second search began from a low pose of TaHCp2* that DFT had relaxed. DFT tried 4 of the lowest paths, and a lower one may exist. Moves between sites and conformers are taken to be faster than the step. One calculator jumped between all these structures, which is the likely cause of any warning on its trajectory's energy.", "known_errors": ["Against 15 barriers of small molecules on Ru, Rh, Ir and NiAl, derived from measurements (three are those of functionals that match molecular beams, one of them RPBE), the mean absolute error was 0.41 eV (46% of the mean size) in rev-vdW-DF2, 0.50 (55%) in r²SCAN+rVV10, 0.35 (39%) in optB88-vdW and 0.16 (18%) in RPBE. On average rev-vdW-DF2 put the 7 from the gas 0.56 eV (77%) too low, the 5 splittings on the surface 0.29 eV (31%) too low and the 3 recombinations 0.28 eV (22%) too high. In rev-vdW-DF2, 29 differences between them of over 0.2 eV (0.87 on average) were 58% off, and 86% had the right sign. So rev-vdW-DF2 missed our pass mark (0.2 eV and 25%, with differences under 50% off and 85% right in sign). RPBE met it. Trends between faces are barely tested. No measured case had a halogen, a precursor or a large ligand, or was on Mo or a silicide.", "In all 26 whole reactions that were checked against tabulated enthalpies (of metal halides, carbonyls and RuO₄), all four methods put the way from the gaseous precursor to the film too far uphill, by a mean 1.6 to 1.9 eV a molecule (47% to 57% of the mean size). Their spread doesn't show this error, and how it's shared among the steps is unknown.", "A random 162 steps were searched again on PET-MAD alone, about three times as hard and from another seed. In rev-vdW-DF2 its top was over 0.1 eV lower (about 14% of a typical barrier) in 24, and that much higher in 11. Only 10 of the lower ones were converged saddles that lead to the products, and those were at most 0.5 eV lower.", "As a test of the program alone, VASP made r²SCAN+rVV10 single points on the same structures for 1099 steps of smaller fragments without spin. Its barriers differed from our DFT code's by a mean 0.004 eV (0.6% of their mean size), and by at most 0.03."], "outcome": "The top is a saddle that was converged on DFT's forces, with a negative curvature along its mode. DFT relaxations from its two sides gave the structures before and after it. Those could stop at 0.05 eV/Å, so either may be a shelf and no true minimum.", "top_above_the_reactants_eV": {"rev-vdW-DF2": 0.48, "r²SCAN+rVV10": 0.51, "optB88-vdW": 0.5, "RPBE": 0.5, "range": "0.03 eV, 6% of their mean size (0.03 eV without RPBE)"}, "reaction_energy_eV": {"rev-vdW-DF2": -0.6, "r²SCAN+rVV10": -0.52, "optB88-vdW": -0.51, "RPBE": -0.61, "range": "0.10 eV, 18% of their mean size (0.09 eV without RPBE)", "signs": "agree"}, "rates": {"about": "By transition-state theory, at kT/h over the highest in free energy of the top and the two sides, with no tunnelling, diffusion or count of equivalent paths. Where two fragments meet, a constant is per site, and is to be multiplied by both coverages. The adsorbate's atoms vibrate harmonically on a rigid slab, with imaginary modes and those under 50 cm⁻¹ raised to that, which understates the entropy of what is loosely bound.", "°C": [200, 300, 400], "forward": {"rev-vdW-DF2_zero_point_change_to_the_top_eV": -0.09, "rev-vdW-DF2_prefactor_over_the_top_at_300_°C_per_s": "1.1e+13", "log10_rate_constant_per_s": {"rev-vdW-DF2": [8.8, 9.6, 10.2], "r²SCAN+rVV10": [8.4, 9.3, 9.9], "optB88-vdW": [8.5, 9.4, 10.0], "RPBE": [8.5, 9.4, 10.0], "range": [0.4, 0.3, 0.3], "range_without_RPBE": [0.4, 0.3, 0.3]}}, "backward": {"rev-vdW-DF2_zero_point_change_to_the_top_eV": -0.19, "rev-vdW-DF2_prefactor_over_the_top_at_300_°C_per_s": "8.2e+13", "log10_rate_constant_per_s": {"rev-vdW-DF2": [4.4, 6.2, 7.4], "r²SCAN+rVV10": [4.8, 6.5, 7.7], "optB88-vdW": [5.0, 6.7, 7.9], "RPBE": [3.9, 5.8, 7.1], "range": [1.1, 0.9, 0.8], "range_without_RPBE": [0.6, 0.5, 0.5]}}}, "in_rev-vdW-DF2": {"apart": {"TaHCp2*": "Ta to 2 N and 4 Ta; C to 1 Ta (×2); C to 2 Ta; C to 3 Ta; H to 1 Ta (×2)", "TaCp2*": "Ta to 2 N and 4 Ta; C to 1 Ta (×2); C to 1 N and 2 Ta; C to 2 Ta (×2)", "H*": "H to 2 Ta"}, "along_the_path": {"before": {"eV_against_the_top_on_the_structures_mesh": -0.48, "parting_Ta1–H22_Å": 1.93, "bonded": "Ta to 2 N and 4 Ta; C to 1 Ta (×2); C to 2 Ta; C to 3 Ta; H to 1 Ta (×2)"}, "top": {"eV_against_the_top_on_the_structures_mesh": 0.0, "parting_Ta1–H22_Å": 2.59, "bonded": "Ta to 2 N and 4 Ta; C to 1 Ta (×2); C to 2 Ta; C to 3 Ta; H to 1 Ta; H to 2 Ta"}, "after": {"eV_against_the_top_on_the_structures_mesh": -0.19, "parting_Ta1–H22_Å": 3.3, "bonded": "Ta to 2 N and 4 Ta; C to 1 Ta (×3); C to 2 Ta; C to 3 Ta; H to 1 Ta; H to 3 Ta"}}, "at_the_top": {"bonds_to_the_slab_Å": {"Ta1–N(s)": [2.12, 2.14], "Ta1–Ta(s)": [2.73, 3.0, 3.04, 3.43], "C12–Ta(s)": [2.35], "C16–Ta(s)": [2.23], "C18–Ta(s)": [2.42, 2.47], "C20–Ta(s)": [2.54, 2.59, 2.72], "H21–Ta(s)": [2.27], "H22–Ta(s)": [2.0, 2.22]}, "own_bonds_Å": {"Ta1–C2": 2.44, "Ta1–C4": 2.42, "C2–C4": 1.42, "Ta1–C6": 2.32, "C4–C6": 1.43, "Ta1–C8": 2.29, "C6–C8": 1.46, "Ta1–C10": 2.4, "C2–C10": 1.42, "C8–C10": 1.44, "C12–C14": 1.4, "C14–C16": 1.42, "Ta1–C18": 2.72, "C16–C18": 1.54, "Ta1–H19": 2.02, "C12–C20": 1.47, "C18–C20": 1.54}, "bader_charge_e": -0.9, "bader_charges_e": {"Ta1": 1.37, "C2": -0.14, "C4": -0.15, "C6": -0.18, "C8": -0.25, "C10": -0.15, "C12": -0.22, "C14": -0.01, "C16": -0.29, "C18": -0.44, "C20": -0.36}, "work_function_eV": {"clean": 4.27, "with_it": 3.75}, "d_band_centre_of_the_bonded_atoms_when_clean_eV": 0.9, "largest_move_of_a_slab_atom_Å": 0.14, "wavenumbers_cm-1": "486i 62 68 83 112 121 151 158 196 221 247 284 296 333 341 366 494 572 582 588 618 669 706 728 759 773 781 790 794 796 824 828 859 876 878 888 950 975 997 1027 1038 1045 1057 1058 1084 1131 1213 1218 1245 1296 1306 1351 1368 1392 1402 1424 2537 2674 3013 3055 3076 3115 3121 3130 3144 3150", "structure_Å": "Ta1 0.00 0.00 1.05; C2 -0.02 0.08 3.48; H3 -0.93 -0.06 4.06; C4 0.87 -0.96 3.09; H5 0.76 -2.02 3.31; C6 1.91 -0.37 2.32; H7 2.81 -0.87 1.95; C8 1.66 1.06 2.22; H9 2.40 1.81 1.91; C10 0.47 1.31 3.00; H11 -0.01 2.28 3.12; C12 -3.64 -3.08 1.48; H13 -3.78 -4.12 1.77; C14 -4.48 -2.04 1.87; H15 -5.48 -2.18 2.29; C16 -3.91 -0.76 1.61; H17 -4.09 0.10 2.26; C18 -2.53 -1.01 0.99; H19 -1.84 -0.47 1.72; C20 -2.38 -2.54 0.94; H21 -1.47 -2.96 1.45; H22 -0.45 2.49 0.49; Ta(s) -1.59 -1.12 -1.24; Ta(s) -1.94 2.15 -0.79; Ta(s) 1.72 -1.58 -0.90; N(s) -0.52 0.67 -0.92; Ta(s) 1.40 1.77 -0.50; N(s) -0.03 -1.86 0.05; Ta(s) -4.04 -3.55 -0.78; Ta(s) -4.27 -0.09 -0.49; Ta(s) -0.69 -3.77 -0.52"}}, "notes": ["Whatever has over nine atoms other than H is in a wider cell than the rest. Each energy is taken against its own cell's clean slab."], "doubts": ["Some of these results are doubtful; see the notes after them."], "notes_on_the_results": {"doubts": ["TaHCp2* has a ring that lies on the slab, and holds its Ta by only one carbon, so it's well on the way to splitting."]}, "run_times": ["a search for a fragment's poses with the learned potential PET-MAD (190 atoms): 1,931 s on 16 vCPUs (AMD EPYC).", "a search for a step's saddles with the learned potential PET-MAD, 2 runs (190 atoms): 1,412 to 3,780 s each on 16 vCPUs (AMD EPYC).", "rev-vdW-DF2 search for a saddle and its ends in our DFT code, with the learned potential PET-MAD choosing the steps, 3 runs (190 atoms): 4,635 to 15,589 s each on 16 vCPUs (Intel Xeon).", "rev-vdW-DF2 relaxation of a slab in our DFT code (168 atoms): 202 s on 16 vCPUs (Intel Xeon).", "a run of our DFT code that needed more memory, 2 runs (168 to 190 atoms): 312 to 482 s each on 16 vCPUs (AMD EPYC, Intel Xeon).", "rev-vdW-DF2 single point on a slab in our DFT code, with a search for lower electronic states, 2 runs (168 to 190 atoms): 617 to 890 s each on 32 vCPUs (AMD EPYC).", "r²SCAN+rVV10 single point on a slab in our DFT code, with a search for lower electronic states, 2 runs (168 to 190 atoms): 758 to 1,000 s each on 16 vCPUs (Intel Xeon).", "optB88-vdW single point on a slab in our DFT code, with a search for lower electronic states, 2 runs (168 to 190 atoms): 372 to 496 s each on 16 vCPUs (Intel Xeon).", "RPBE single point on a slab in our DFT code, with a search for lower electronic states, 2 runs (168 to 190 atoms): 328 to 431 s each on 16 vCPUs (Intel Xeon).", "rev-vdW-DF2 single point on a slab in our DFT code, with a search for lower electronic states (168 atoms): 192 s on 16 vCPUs (AMD EPYC).", "searches for saddles and their ends with a learned potential, and not DFT (190 atoms): 41 s on one shared H100.", "rev-vdW-DF2 force constants of an adsorbate by finite differences in our DFT code, 4 runs (190 atoms): 3,672 to 10,509 s each on 16 vCPUs (AMD EPYC, Intel Xeon)."]}